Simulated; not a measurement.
{"formula": "C4H9NO2S", "space_group": "P-1", "property": "refractive index and optical absorption", "method": {"name": "r²SCAN+rVV10 by independent particles, moved to HSE06's gap, without excitons, local fields, phonons or spin–orbit coupling", "program": "dft", "known_error": "In our tests on three crystals of molecules or rare-gas atoms the refractive index was 6 to 9% too high, partly because their relaxed cells are denser than the measured ones."}, "notes": ["Local fields, which are strong in a molecule or a molecular ion, would lower the index most along its bonds, and can halve the birefringence, though they hardly changed a carbonate's.", "The onsets rest on HSE06's gap, which is too narrow in such crystals, and leave out excitons, which lower a real edge and so take back much of that error, or reverse it. In our two tests, that gap lay 0.3 and 0.4 eV above the measured edge of absorption.", "Coordinates of k are in the reciprocal axes of the conventional cell.", "The remaining notes are on the crystal's structure and ground state.", "In a crystal of molecules, the gap in r²SCAN+rVV10 was typically 35 to 45% narrower than by G₀W₀ in our tests."], "values": {"refractive_index_at_long_wavelengths": 1.68, "electronic_permittivity": 2.83, "refractive_index_at_589_nm": 1.7, "refractive_index_at_589_nm_by_polarisation": {"at 35° from c": 1.64, "at 23° from b": 1.68, "at 25° from a": 1.78}, "birefringence_at_long_wavelengths": 0.136, "birefringence_at_589_nm": 0.145, "abbe_number": 51, "onset_of_direct_absorption_at_1_per_μm_eV": 5.83, "onset_above_band_gap_eV": 0.19, "onset_of_direct_absorption_at_10_per_μm_eV": 7.2, "direct_absorption_at_589_nm_per_μm": 0, "efficiency_of_an_ideal_solar_cell_0.5_μm_thick_by_direct_absorption_percent": 0.0}, "structure": {"cell": {"a": 5.105, "b": 5.46, "c": 11.16, "alpha": 103.32, "beta": 92.36, "gamma": 107.48}, "sites": [["C", "2i", 0.123, 0.1503, 0.1316], ["C", "2i", 0.1437, 0.9043, 0.1697], ["C", "2i", 0.1579, 0.7486, 0.3695], ["C", "2i", 0.2336, 0.9797, 0.3092], ["H", "2i", 0.0572, 0.2513, 0.8546], ["H", "2i", 0.1391, 0.1265, 0.3544], ["H", "2i", 0.2245, 0.5842, 0.3212], ["H", "2i", 0.2591, 0.8128, 0.4645], ["H", "2i", 0.2916, 0.5236, 0.7346], ["H", "2i", 0.2919, 0.7742, 0.0054], ["H", "2i", 0.3434, 0.6144, 0.1107], ["H", "2i", 0.458, 0.0776, 0.3256], ["H", "2i", 0.4557, 0.0649, 0.8781], ["O", "2i", 0.1089, 0.813, 0.8679], ["O", "2i", 0.342, 0.3033, 0.1082], ["N", "2i", 0.3455, 0.8009, 0.099], ["S", "2i", 0.2089, 0.3766, 0.6168]], "relaxed_in": "r²SCAN+rVV10", "starting_structure": "a measured one from the Crystallography Open Database"}, "ground_state": {"method": "r²SCAN+rVV10", "program": "dft", "energy_above_hull_meV_per_atom": 102, "magnetic_order": "none"}, "notes_on_the_results": {"notes": ["Every transition is moved up by 1.05 eV, which makes the least direct gap 5.77 eV, as in HSE06. The band gap in HSE06 is 5.63 eV, and without phonons nothing is absorbed between the two.", "The transition across r²SCAN+rVV10's least direct gap, at the zone-boundary point k = (0.5, −0.5, 0), is forbidden or nearly so: its Kane energy 2|p|²/m is under 0.01 eV. The first transition at that point whose mean Kane energy is 1 eV or more lies 2.08 eV higher.", "The polarisations' onsets lie close together: their spread, from where one reaches 1 per μm to where all do, is 0.05 eV.", "Up to 13 eV, the mean ε₂, smoothed by 0.1 eV, has peaks of 0.44 at 6.2 eV, 3.9 at 7.7 eV, 2.3 at 8.9 eV and 3.5 at 12.2 eV.", "The remaining notes are on the crystal's structure and ground state.", "Its volume ends 5% smaller than in the measured structure from which it began. The calculation leaves out thermal and zero-point expansion."]}, "run_times": {"this_property": ["HSE06 single point with band energies (34 atoms, 24 k-points, bands at 5 k-points): 16 s on 16 vCPUs (AMD EPYC).", "r²SCAN+rVV10 single point with independent-particle optics (34 atoms, 72 k-points, 124 bands, k·p interpolation between the k-points): 41 s on 16 vCPUs (Intel Xeon).", "r²SCAN+rVV10 single point with independent-particle optics (34 atoms, 72 k-points, 1 k-point for the optics, 53 empty bands): 20 s on 16 vCPUs (AMD EPYC).", "Together these used 21 vCPU-minutes."]}}